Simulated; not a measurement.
{"formula": "Sc2TiIn", "space_group": "Cmcm", "property": "Bader charges", "method": {"name": "r²SCAN, with Bader's analysis of the density", "program": "our DFT code", "known_error": "In our tests on over 100 crystals, our DFT code's and VASP's mean charges of an element differed by 0.01 e in the median, and by about 0.3 e at most, in perchlorates, where our DFT code's match a calculation with all the electrons."}, "notes": ["A Bader charge is not an oxidation state: in a salt it's usually smaller, and in an alloy it also counts how the atoms share the space.", "Our own script averages the atoms' charges, and gives any maximum of the density on a bond between two like atoms of a non-metal or metalloid to those atoms.", "Electrons between the atoms, as in an electride, count as an atom's unless the density has a maximum there.", "The remaining notes are on the crystal's structure and ground state.", "r²SCAN can give a metal moments that are too large, or that the real one lacks, and can choose the wrong order."], "values": {"mean_charges_e": {"Sc": 1.21, "Ti": -0.26, "In": -2.17}, "mean_basin_volumes_Å3": {"Sc": 14.0, "Ti": 22.7, "In": 36.4}}, "structure": {"cell": {"a": 6.617, "b": 10.444, "c": 5.049}, "sites": [["Sc", "8g", 0.2528, 0.1008, 0.25], ["Ti", "4c", 0, 0.8603, 0.25], ["In", "4c", 0, 0.3386, 0.25]], "relaxed_in": "r²SCAN", "starting_structure": "a calculated one from the Open Quantum Materials Database"}, "ground_state": {"method": "r²SCAN", "program": "our DFT code", "energy_above_hull_meV_per_atom": 24, "magnetic_order": "antiferromagnetic"}, "run_times": {"this_property": ["Our DFT code, r²SCAN single point with Bader charges (16 atoms, 256 k-points, spin-polarised): 50 s on 16 vCPUs (AMD EPYC)."]}}